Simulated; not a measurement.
{"title": "Selective deposition: binding and first reactions of GeH₄ [germane] on methylated amorphous SiO₂ (a model of SiOCH), with 2.8 Si–CH₃ and 1.4 OH per nm²", "notation": "A star marks what is bound to the surface.", "series": [{"series": "Selective deposition: GeH₄ [germane] on each surface", "what_changes": "the surface"}, {"series": "Selective deposition: each precursor on methylated amorphous SiO₂ (a model of SiOCH), with 2.8 Si–CH₃ and 1.4 OH per nm²", "what_changes": "the precursor"}], "method": {"slab": "The slab was cut from a glass that the learned potential PET-MAD-S 1.6 quenched from the melt, and that r²SCAN+rVV10 relaxed to zero stress. Its lower part is held, and the cut bonds there are capped with H or OH. That potential chose which silanols to condense, and CH₃ then took the place of four of the six OH that were left. One OH lies in the open, and the other is sheltered, on a Si that also bears a CH₃. r²SCAN+rVV10 relaxed that, and found none of a learned potential's annealed forms lower. For this record DFT relaxed all but the 34 held atoms of the slab's 109 (Si₂₉C₄H₂₀O₅₆), in a periodic cell of 12.05 by 12.04 Å at 91° (1.45 nm²) that is 27.5 Å high.", "dft": "Plane-wave PAW DFT, with a cutoff of 540 eV (around which the plane waves fade out), the Γ point alone, Gaussian smearing of 0.01 eV and a dipole correction. Each gas is one molecule in a box, at the same cutoff. Structures were converged on r²SCAN+rVV10's own forces, to 0.03 eV/Å unless a doubt says otherwise, by our optimiser, in which a learned potential only chooses the next point. Each energy is then a single point with a search for lower electronic states, magnetic ones included. The values in HSE06-D3(BJ), optB88-vdW, rev-vdW-DF2 and ωB97M-V are such single points on r²SCAN+rVV10's structures, and not those methods' own minima or saddles.", "search_for_poses": "Poses of the whole molecule were proposed by the learned potential PET-MAD-S 1.6.0 and another learned potential, from 208 starts and by brief heating. DFT relaxed 6 of the lowest. The bound state is the lowest that stayed whole, of those and of the reactions' own starts, and a lower one may exist.", "search_for_reactions": "The sorts of reaction were chosen by rule, from the molecule's groups and the face's sites. Each was searched with the potential PET-MAD (PET-MAD-S 1.6, learned from r²SCAN without spin), with D3(BJ) added, from many docked starts at a few sites of each kind and from the lowest poses, by climbing from half-made bonds and by driving them. A second search with a learned potential proposed further paths. DFT followed the likeliest paths of the likeliest sorts, going by their tops and by how firmly their products are held. A product is its own path's, and a lower one may lie at another site. A saddle has a negative curvature in DFT, and was followed down on both sides. No barrier was searched for between the gas, the bound state and a path's own start. A lower path, or another reaction altogether, may exist.", "warnings": "The optimiser's points go through the program's interface for dynamics, which can warn of a trajectory's energy whenever the search jumps to an unrelated structure. A real change of electronic state at a given structure shows against its single point, and is then listed as a doubt.", "states": "All of these are r²SCAN+rVV10's, unless a key names another method. An atom's number is its place in the cell, and a bonded neighbour is any atom within about 1.3 times the sum of the covalent radii, which at a saddle can be a mere contact. Energies count from the surface before the step, with any arriving gas far away. An imaginary wavenumber is from DFT's curvature along a direction that the optimiser's model gave, so its size is a lower limit. A slab's gap and edges are those of the whole thin slab at its k-points, surface states and underside included, so they aren't the material's own. Where a molecule has no bound empty level, its LUMO is a state of its box. The dipole is the whole cell's, and is positive where its positive end is on top. Lists of vibrations hold the other atoms still, and so can give a smaller imaginary one. Positions are those of the molecule and the atoms that hold it, with the vacuum along +z."}, "known_errors": ["This method's transition states missed our check against measurements: r²SCAN+rVV10 put 18 of 19, mostly of small molecules on silicon and metals, lower against the gas than experiments do, and was off by 0.38 eV on average (76% of their mean size, or 3.7 decades in a rate at 250 °C), and rev-vdW-DF2 by 0.30 eV (59%). A second check judged r²SCAN+rVV10's mean errors by pass marks that we fixed beforehand. Its measurements are mostly of small molecules, and its desorptions mostly of weakly bound ones, near 200 K. The 55 free-energy barriers to desorption from metals were 22% off, mostly too high, which passes, but is no better than guessing one value for all (rev-vdW-DF2 was 30% off, mostly too low, and misses). Without Au and Ag r²SCAN+rVV10's error is 32%, which would miss. The 31 on bare oxides and graphite were 18% off, which passes (rev-vdW-DF2 was 29% off, and misses). The 20 prefactors of desorption were 1.5 decades off, mostly too high, which only just passes, but is no better than guessing one value for all. The 16 free-energy barriers to a first reaction on metals were 26% off, mostly too low, which misses (rev-vdW-DF2 was 26% off, mostly too low, and misses). The 14 free-energy barriers to a layer's decomposition on metals were 51% off, mostly too high, which misses, and is no better than guessing one value for all (rev-vdW-DF2 was 50% off, and misses). The worst was four times too high, in a perfect layer that left its fragments no free site, and 3 more layers gave no value. The 10 chances that a precursor reacts at a collision were 4.2 decades off, too high in 8, which misses, and is no better than guessing one value for all (rev-vdW-DF2 was 4.0 decades off, too high in 8, and misses). About half of those references are our estimates from the dose that saturates a face, whereas the calculation is for its best site. The 12 chances that H₂ or CH₄ reacts at a collision with a metal were 1.6 decades off, too high in 12, which passes (rev-vdW-DF2 was 1.0 decades off, too high in 10, and passes). The 43 full layers' densities were 27% off, which misses. On metals the outcome was right for 42 of 43 molecules that react on heating, and 18 of 27 that leave whole, which misses. Another 5 of its slowest cases hadn't ended. No rate was checked for a precursor of Mo, Ru or Hf, on a native oxide, or for any precursor on a layer.", "In r²SCAN+rVV10, 39 bound states moved by 0.02 eV on average (1% of the binding), and by 0.2 eV at most. The tops of 34 fastest reactions moved by 0.11 eV (11% of the barrier): four were lower by 0.1 to 0.5 eV, and three were higher, the worst by 0.8 and 1.2 eV. Once a slower reaction's top fell by 0.5 eV, which made it the fastest. Both searches share their potentials and their rules for sites, so they can miss the same path.", "Outside the rates, energies are electronic ones, extrapolated to no smearing, with no zero-point, thermal or entropy terms and no spin–orbit coupling. They hold for this slab and coverage, and the slab's size wasn't varied for this case.", "The face is one ideal slab, without steps, defects or impurities other than any that its description names, and it carries one such molecule in each cell.", "These are calculated steps on ideal slabs, and no forecast of whether or where a film grows, even where the methods agree. A rule that we built on such steps called 22 of 50 published cases of selective deposition rightly (44%), where always saying “no selectivity” gets 25.", "The SiOCH slab may not be in its lowest form. "], "doubts": ["This is one patch of 1.5 nm² of one glass, whose sites differ from each other and from other patches'. It has strained small rings, and hollows about 5 Å deep. Its methyls are all on top, where a real low-k film also has them inside, and often pores."], "binding": {"value": {"quantity": "adsorption energy, which is negative where it binds. With its sign turned it's the barrier to desorption, if none lies in the way of adsorption", "eV": {"r²SCAN+rVV10": -0.29, "HSE06-D3(BJ)": -0.4, "optB88-vdW": -0.42, "rev-vdW-DF2": -0.29, "ωB97M-V": -0.33}, "agreement": "The slab's 5 methods with dispersion agree on the sign, and span 0.13 eV, or 45% of r²SCAN+rVV10's value."}, "relaxed_poses_above_the_lowest_in_r²SCAN+rVV10_eV": "0.00, 0.00, 0.00, 0.00, 0.01, 0.02. These are the relaxations' own energies, before any search for a lower magnetic state.", "held_by": "no bond or hydrogen bond, going by distances", "shortest_distances_Å": {"its H to the face's H": 2.29}, "states": {"the surface alone": {"bonded_neighbours_Å": {"O53": "Si41 1.63, Si52 1.64", "H107": "O106 0.96"}, "bader_charges_e": {"O53": -1.68, "H107": 0.61}, "gap_eV": {"r²SCAN+rVV10": 6.29, "HSE06-D3(BJ)": 7.33}, "band_edges_from_the_vacuum_eV": {"r²SCAN+rVV10": {"highest_filled": -7.73, "lowest_empty": -1.43}, "HSE06-D3(BJ)": {"highest_filled": -8.57, "lowest_empty": -1.24}}, "dipole_e_Å": -0.13}, "the free molecule": {"bonded_neighbours_Å": {"Ge110": "H112 1.52, H114 1.52, H113 1.52, H111 1.52", "H113": "Ge110 1.52"}, "bader_charges_e": {"Ge110": 1.32, "H113": -0.33}, "homo_lumo_gap_eV": {"r²SCAN+rVV10": 8.5, "HSE06-D3(BJ)": 8.66}}, "the bound molecule": {"bonded_neighbours_Å": {"O53": "Si41 1.63, Si52 1.64", "H107": "O106 0.96", "Ge110": "H114 1.52, H111 1.52, H112 1.52, H113 1.53", "H113": "Ge110 1.53"}, "bader_charges_e": {"O53": -1.68, "H107": 0.61, "Ge110": 1.32, "H113": -0.34, "sum over the atoms from the gas": 0.02}, "gap_eV": {"r²SCAN+rVV10": 6.27, "HSE06-D3(BJ)": 7.33}, "dipole_e_Å": -0.19}}, "vibrations": {"method": "r²SCAN+rVV10, harmonic, with imaginary wavenumbers written as negative", "moving_atoms": "H4Ge", "zero_point_energy_less_the_reactants_eV": 0.03, "wavenumbers_per_cm": [2190, 2175, 2148, 2135, 942, 929, 826, 817, 813, 211, 136, 87, 41, 40, 16]}, "positions_Å": "Si41 13.34 3.32 11.66; Si52 14.05 0.30 12.13; O53 14.01 1.93 12.20; O106 11.12 0.90 15.90; H107 12.08 0.79 15.90; Ge110 15.12 2.41 15.57; H111 15.56 1.18 16.34; H112 15.21 3.64 16.46; H113 13.67 2.25 15.14; H114 15.99 2.61 14.34"}, "reactions": [{"sort": "exchange of its H with the face's O–H", "equation": "O–H* + GeH₄ → O–GeH₃* + H₂", "reacting_bonds": {"where_the_path's_search_began": "at an OH bonded to one Si, with that group's own hydrogen", "bonds_to_form": ["H107–H112", "Ge110–O106"], "bonds_to_break": ["O106–H107", "Ge110–H112"]}, "outcome": "One saddle was found on the path.", "values": [{"quantity": "barrier, from the bound molecule to the highest saddle", "eV": {"r²SCAN+rVV10": 2.03, "HSE06-D3(BJ)": 2.13, "optB88-vdW": 2.0, "rev-vdW-DF2": 1.95, "ωB97M-V": 2.22}, "agreement": "The slab's 5 methods with dispersion span 0.27 eV, or 13% of r²SCAN+rVV10's value."}, {"quantity": "energy of the highest saddle, from the reactants apart", "eV": {"r²SCAN+rVV10": 1.73, "HSE06-D3(BJ)": 1.73, "optB88-vdW": 1.58, "rev-vdW-DF2": 1.66, "ωB97M-V": 1.88}, "agreement": "The slab's 5 methods with dispersion agree on the sign, and span 0.30 eV, or 17% of r²SCAN+rVV10's value."}, {"quantity": "reaction energy with all the products on the surface, from the reactants apart", "eV": {"r²SCAN+rVV10": -0.34, "HSE06-D3(BJ)": -0.36, "optB88-vdW": -0.5, "rev-vdW-DF2": -0.35, "ωB97M-V": -0.36}, "agreement": "The slab's 5 methods with dispersion agree on the sign, and span 0.16 eV, or 47% of r²SCAN+rVV10's value."}, {"quantity": "reaction energy with the by-product in the gas, from the reactants apart", "eV": {"r²SCAN+rVV10": -0.29, "HSE06-D3(BJ)": -0.28, "optB88-vdW": -0.41, "rev-vdW-DF2": -0.28, "ωB97M-V": -0.29}, "agreement": "The slab's 5 methods with dispersion agree on the sign, and span 0.13 eV, or 45% of r²SCAN+rVV10's value."}, {"quantity": "desorption energy of the by-product, which includes the surface's relaxation afterwards, with no barrier searched for", "eV": {"r²SCAN+rVV10": 0.06, "HSE06-D3(BJ)": 0.08, "optB88-vdW": 0.09, "rev-vdW-DF2": 0.07, "ωB97M-V": 0.07}, "agreement": "The slab's 5 methods with dispersion agree on the sign, and span 0.03 eV, about a value near zero."}], "states": [{"state": "the path's start", "is": "a minimum", "energy_eV": -0.27, "lengths_Å": {"H107–H112": 1.94, "Ge110–O106": 3.61, "O106–H107": 0.96, "Ge110–H112": 1.53}, "bonded_neighbours_Å": {"O106": "H107 0.96, Si71 1.62", "H107": "O106 0.96", "Ge110": "H113 1.52, H114 1.52, H111 1.52, H112 1.53", "H112": "Ge110 1.53"}, "bader_charges_e": {"O106": -1.44, "H107": 0.6, "Ge110": 1.32, "H112": -0.36, "sum over the atoms from the gas": 0.03}, "gap_eV": {"r²SCAN+rVV10": 6.29, "HSE06-D3(BJ)": 7.34}, "dipole_e_Å": -0.14}, {"state": "the saddle", "is": "a saddle", "energy_eV": 1.73, "lengths_Å": {"H107–H112": 0.95, "Ge110–O106": 2.15, "O106–H107": 1.28, "Ge110–H112": 1.85}, "angles_deg": {"O106–H107–H112": 150, "Ge110–H112–H107": 82, "H107–O106–Ge110": 64, "H112–Ge110–O106": 65}, "imaginary_wavenumber_per_cm": 1277, "bonded_neighbours_Å": {"O106": "Si71 1.61, Ge110 2.15", "H107": "H112 0.95, Ge110 1.95", "Ge110": "H111 1.51, H114 1.53, H113 1.53, H112 1.85, H107 1.95, O106 2.15", "H112": "H107 0.95, Ge110 1.85"}, "bader_charges_e": {"O106": -1.48, "H107": 0.4, "Ge110": 1.56, "H112": -0.36}, "gap_eV": {"r²SCAN+rVV10": 5.12, "HSE06-D3(BJ)": 5.99}, "dipole_e_Å": -0.03}, {"state": "the path's end", "is": "a minimum", "energy_eV": -0.34, "lengths_Å": {"H107–H112": 0.74, "Ge110–O106": 1.79, "O106–H107": 2.77, "Ge110–H112": 3.96}, "bonded_neighbours_Å": {"O106": "Si71 1.60, Ge110 1.79", "H107": "H112 0.74", "Ge110": "H111 1.52, H113 1.52, H114 1.52, O106 1.79", "H112": "H107 0.74"}, "bader_charges_e": {"O106": -1.51, "H107": 0.0, "Ge110": 1.65, "H112": 0.0}, "gap_eV": {"r²SCAN+rVV10": 6.33, "HSE06-D3(BJ)": 7.32}, "dipole_e_Å": -0.08}, {"state": "the surface after the step", "is": "a minimum", "lengths_Å": {"Ge110–O106": 1.79}, "bonded_neighbours_Å": {"O106": "Si71 1.60, Ge110 1.79", "Ge110": "H111 1.52, H113 1.52, H114 1.52, O106 1.79"}, "bader_charges_e": {"O106": -1.51, "Ge110": 1.65}, "gap_eV": {"r²SCAN+rVV10": 6.32, "HSE06-D3(BJ)": 7.3}, "band_edges_from_the_vacuum_eV": {"r²SCAN+rVV10": {"highest_filled": -7.64, "lowest_empty": -1.33}, "HSE06-D3(BJ)": {"highest_filled": -8.42, "lowest_empty": -1.12}}, "dipole_e_Å": -0.07}, {"state": "the leaving gas", "is": "a molecule of H₂", "lengths_Å": {"H107–H112": 0.74}, "bonded_neighbours_Å": {"H107": "H112 0.74", "H112": "H107 0.74"}, "bader_charges_e": {"H107": 0.0, "H112": 0.0}, "homo_lumo_gap_eV": {"r²SCAN+rVV10": 10.91, "HSE06-D3(BJ)": 11.49}}], "vibrations_at_its_top": {"method": "r²SCAN+rVV10, harmonic, with imaginary wavenumbers written as negative", "moving_atoms": "H5GeO", "zero_point_energy_less_the_reactants_eV": -0.07, "wavenumbers_per_cm": [2205, 2137, 2108, 2041, 1553, 1154, 1021, 929, 853, 839, 760, 696, 664, 355, 273, 177, 117, 105, 46, 29, -1271]}, "positions_Å": {"the saddle": "Si71 10.33 0.70 14.51; O106 11.22 0.86 15.85; H107 11.78 -0.06 16.55; Ge110 13.32 1.11 16.25; H111 13.18 1.99 17.47; H112 12.55 -0.41 16.99; H113 14.59 0.25 16.29; H114 13.34 1.87 14.93", "the surface after the step": "Si71 10.31 0.71 14.52; O106 11.16 0.92 15.86; Ge110 12.91 1.08 16.18; H111 12.99 1.73 17.55; H113 13.50 -0.32 16.16; H114 13.50 1.96 15.08"}}, {"sort": "loss of a proton from its Ge–H to the face's O", "equation": "GeH₄ → GeH₃* + H*, with the H going to the face's O, opening one of the face's Si–O bonds", "reacting_bonds": {"where_the_path's_search_began": "with the molecule's H brought to an O atom bonded to two Si, and its Ge to a Si atom bonded to one C and three O, across the bond between those", "bonds_to_form": ["H113–O63", "Ge110–Si74"], "bonds_to_break": ["Ge110–H113", "O63–Si74"]}, "outcome": "One saddle was found on the path. Another proposed path has a saddle 0.17 eV lower in r²SCAN+rVV10, but was passed over, as its product was poorer or its other stages higher or not found. The product has a lower form, which a learned potential found and DFT relaxed, and the way to it wasn't calculated. The reaction energy is that form's.", "values": [{"quantity": "barrier, from the bound molecule to the highest saddle", "eV": {"r²SCAN+rVV10": 2.86, "HSE06-D3(BJ)": 2.82, "optB88-vdW": 2.77, "rev-vdW-DF2": 2.68, "ωB97M-V": 2.97}, "agreement": "The slab's 5 methods with dispersion span 0.29 eV, or 10% of r²SCAN+rVV10's value."}, {"quantity": "energy of the highest saddle, from the reactants apart", "eV": {"r²SCAN+rVV10": 2.57, "HSE06-D3(BJ)": 2.42, "optB88-vdW": 2.35, "rev-vdW-DF2": 2.39, "ωB97M-V": 2.64}, "agreement": "The slab's 5 methods with dispersion agree on the sign, and span 0.29 eV, or 11% of r²SCAN+rVV10's value."}, {"quantity": "reaction energy with all the products on the surface, from the reactants apart", "eV": {"r²SCAN+rVV10": 0.42, "HSE06-D3(BJ)": 0.25, "optB88-vdW": 0.3, "rev-vdW-DF2": 0.33, "ωB97M-V": 0.46}, "agreement": "The slab's 5 methods with dispersion agree on the sign, and span 0.21 eV, or 50% of r²SCAN+rVV10's value."}], "states": [{"state": "the saddle", "is": "a saddle", "energy_eV": 2.57, "lengths_Å": {"H113–O63": 1.01, "Ge110–Si74": 2.83, "Ge110–H113": 2.17, "O63–Si74": 1.92}, "angles_deg": {"Ge110–H113–O63": 139, "Si74–O63–H113": 94, "H113–Ge110–Si74": 51, "O63–Si74–Ge110": 76}, "imaginary_wavenumber_per_cm": 230, "bonded_neighbours_Å": {"O63": "H113 1.01, Si48 1.67, Si74 1.92", "Si74": "O77 1.62, O78 1.69, O63 1.92, C94 1.86, Ge110 2.83", "Ge110": "H111 1.54, H112 1.54, H114 1.56, Si74 2.83", "H113": "O63 1.01"}, "bader_charges_e": {"O63": -1.56, "Si74": 2.97, "Ge110": 0.61, "H113": 0.59, "sum over the atoms from the gas": 0.12}, "gap_eV": {"r²SCAN+rVV10": 3.56, "HSE06-D3(BJ)": 4.15}, "dipole_e_Å": -0.45}, {"state": "the settled product", "bonded_neighbours_Å": {"O63": "H113 0.97, Si48 1.63", "Si74": "O78 1.63, O77 1.66, C94 1.86, Ge110 2.37", "Ge110": "H114 1.52, H111 1.52, H112 1.53, Si74 2.37", "H113": "O63 0.97"}, "bader_charges_e": {"O63": -1.45, "Si74": 2.58, "Ge110": 0.82, "H113": 0.63}, "gap_eV": {"r²SCAN+rVV10": 5.48, "HSE06-D3(BJ)": 6.17}, "dipole_e_Å": -0.04}]}], "rates": {"about": "Rates are by transition-state theory, from each named method's energies on r²SCAN+rVV10's structures, with a value for each temperature. The spread is the range of the methods' logarithms. rev-vdW-DF2 and optB88-vdW are close kin, so their agreement shows little. Gases are ideal, with their translation, rigid rotation, symmetry number and spin. Calculated vibrations are r²SCAN+rVV10's harmonic ones, of the whole molecule and of the surface's light atoms that it engages. A small imaginary one counts as real, and any under 50 cm⁻¹ is raised to that. Estimated vibrations come from a rule of ours, which turns a gas's rigid motions into soft vibrations and is fitted to calculated ones, so their prefactors are only typical ones. On 919 calculated states, most of them outside that fit, it misses the free energy's thermal part by 12% on average (about 13-fold in a rate at 280 °C), and by far more with bulky ligands, so it's shifted to match a like calculated state where there is one. Every site is taken to cover 0.2 nm², to match the calculated one, to ignore its neighbours and to trap each molecule that strikes it while it's empty. Desorption follows from that by detailed balance. “At once” marks a constant over kT/h, about 10¹³ s⁻¹, where this theory fails and no spread is given. A reaction's rate is how fast an unreacted site is converted for good, if that were its only reaction. A product can fall back until its by-product leaves, or until a further step uses it up, which is assumed to take a second. Only the time that a site spends unreacted is counted, so a rate can exceed that step's. The rate includes the wait for a molecule, so it can't exceed the collisions, and methods that all reach that limit may still differ on the barrier. Tunnelling, other conformers and a weakly bound molecule's free gliding are left out, so the spread isn't the whole error. These are single steps on an ideal face, and not rates of growth.", "celsius": [150, 250, 350, 450], "gas_pressure_Pa": 10, "log10_collisions_with_a_site_per_second": [4.5, 4.4, 4.4, 4.3], "the_whole_molecule": {"vibrations": "calculated", "entropy_of_adsorption_J_per_mol_K_at_250_C_and_1_bar": -108, "desorption": {"log10_prefactor_per_second_at_250_C": 13.8, "arrhenius_activation_energy_eV_at_250_C": {"r²SCAN+rVV10": 0.18, "rev-vdW-DF2": 0.17, "optB88-vdW": 0.31, "HSE06-D3(BJ)": 0.29, "ωB97M-V": 0.22}, "log10_rate_constant_per_second": {"r²SCAN+rVV10": [11.7, 12.1, 12.4, 12.5], "rev-vdW-DF2": [11.7, 12.2, 12.4, 12.6], "optB88-vdW": [10.2, 10.9, 11.4, 11.7], "HSE06-D3(BJ)": [10.4, 11.1, 11.5, 11.8], "ωB97M-V": [11.2, 11.7, 12.0, 12.2], "spread": [1.5, 1.3, 1.0, 0.9]}}, "log10_share_of_sites_taken_if_it_did_not_react": {"r²SCAN+rVV10": [-7.2, -7.7, -8.0, -8.2], "rev-vdW-DF2": [-7.3, -7.7, -8.0, -8.2], "optB88-vdW": [-5.7, -6.5, -7.0, -7.3], "HSE06-D3(BJ)": [-5.9, -6.6, -7.1, -7.4], "ωB97M-V": [-6.7, -7.3, -7.7, -7.9], "spread": [1.6, 1.2, 1.0, 0.9]}}, "reactions": [{"equation": "O–H* + GeH₄ → O–GeH₃* + H₂", "vibrations": "calculated", "over_its_transition_state_from_the_bound_molecule": {"log10_prefactor_per_second_at_250_C": 11.4, "arrhenius_activation_energy_eV_at_250_C": {"r²SCAN+rVV10": 1.9, "rev-vdW-DF2": 1.83, "optB88-vdW": 1.87, "HSE06-D3(BJ)": 2.01, "ωB97M-V": 2.1}, "log10_rate_constant_per_second": {"r²SCAN+rVV10": [-11.3, -7.0, -4.0, -1.9], "rev-vdW-DF2": [-10.4, -6.2, -3.4, -1.4], "optB88-vdW": [-10.9, -6.7, -3.8, -1.7], "HSE06-D3(BJ)": [-12.6, -8.0, -4.9, -2.6], "ωB97M-V": [-13.6, -8.8, -5.6, -3.2], "spread": [3.2, 2.6, 2.2, 1.8]}}, "log10_reverse_rate_constant_per_second": {"r²SCAN+rVV10": [-14.0, -9.4, -6.3, -4.0], "rev-vdW-DF2": [-13.2, -8.7, -5.7, -3.5], "optB88-vdW": [-14.1, -9.4, -6.3, -4.0], "HSE06-D3(BJ)": [-14.2, -9.5, -6.4, -4.1], "ωB97M-V": [-16.0, -11.0, -7.6, -5.2], "spread": [2.8, 2.3, 1.9, 1.7]}, "desorption_of_its_by_product": {"log10_prefactor_per_second_at_250_C": 12.2, "arrhenius_activation_energy_eV_at_250_C": {"optB88-vdW": 0.0}, "log10_rate_constant_per_second": {"r²SCAN+rVV10": [12.6, 12.5, 12.5, 12.4], "rev-vdW-DF2": [12.5, 12.4, 12.4, 12.3], "optB88-vdW": [12.2, 12.2, 12.2, 12.1], "HSE06-D3(BJ)": [12.3, 12.3, 12.3, 12.2], "ωB97M-V": [12.4, 12.4, 12.4, 12.3], "spread": [0.4, 0.3, 0.3, 0.3]}}, "log10_chance_that_a_colliding_molecule_reacts_before_it_leaves": {"r²SCAN+rVV10": [-23.0, -19.1, -16.4, -14.4], "rev-vdW-DF2": [-22.1, -18.4, -15.8, -13.9], "optB88-vdW": [-21.1, -17.6, -15.1, -13.3], "HSE06-D3(BJ)": [-22.9, -19.0, -16.4, -14.4], "ωB97M-V": [-24.8, -20.5, -17.6, -15.5], "spread": [3.7, 2.9, 2.5, 2.2]}, "log10_rate_per_site_per_second_if_it_were_the_only_reaction": {"r²SCAN+rVV10": [-18.5, -14.7, -12.0, -10.1], "rev-vdW-DF2": [-17.7, -14.0, -11.5, -9.6], "optB88-vdW": [-16.6, -13.2, -10.8, -9.0], "HSE06-D3(BJ)": [-18.5, -14.6, -12.0, -10.1], "ωB97M-V": [-20.3, -16.1, -13.2, -11.1], "spread": [3.7, 2.9, 2.4, 2.1]}}, {"equation": "GeH₄ → GeH₃* + H*, with the H going to the face's O, opening one of the face's Si–O bonds", "vibrations": "calculated and estimated", "over_its_transition_state_from_the_bound_molecule": {"log10_prefactor_per_second_at_250_C": 11.4, "log10_rate_constant_per_second": {"r²SCAN+rVV10": [-22.5, -16.0, -11.6, -8.4], "rev-vdW-DF2": [-20.4, -14.3, -10.2, -7.2], "optB88-vdW": [-21.4, -15.1, -10.9, -7.8], "HSE06-D3(BJ)": [-22.1, -15.7, -11.4, -8.2], "ωB97M-V": [-23.8, -17.1, -12.5, -9.2], "spread": [3.4, 2.8, 2.3, 2.0]}}, "log10_rate_per_site_per_second_if_it_were_the_only_reaction": {"r²SCAN+rVV10": [-29.7, -23.7, -19.6, -16.7], "rev-vdW-DF2": [-27.6, -22.0, -18.2, -15.5], "optB88-vdW": [-27.1, -21.6, -17.9, -15.2], "HSE06-D3(BJ)": [-28.0, -22.3, -18.5, -15.7], "ωB97M-V": [-30.5, -24.4, -20.2, -17.1], "spread": [3.4, 2.8, 2.3, 1.9]}}]}, "run_times": ["placing of the adsorbate's starts, by geometry alone: 2 s on 4 vCPUs (AMD EPYC).", "relaxations with a learned potential, and not DFT, 2 runs (114 atoms): 3 to 21 s each on one shared H100.", "anneals by molecular dynamics, and relaxations with a learned potential, and not DFT, 3 runs (112 to 114 atoms): 28 to 61 s each on one shared H100.", "search for poses with the learned potential PET-MAD-S 1.6.0 and D3 (114 atoms): 1,420 s on 16 vCPUs (AMD EPYC).", "r²SCAN+rVV10 relaxation, with the learned potential PET-MAD choosing the steps, 12 runs (109 to 114 atoms): 32 to 118 s each on 16 vCPUs (AMD EPYC, Intel Xeon).", "r²SCAN+rVV10 single point, with a search for lower electronic states, 13 runs (109 to 114 atoms): 43 to 184 s each on 16 vCPUs (AMD EPYC, Intel Xeon).", "r²SCAN+rVV10 relaxation of a molecule in the DFT code, with the learned potential PET-MAD choosing the steps, 2 runs (2 to 5 atoms): 14 to 23 s each on 8 vCPUs (AMD EPYC).", "r²SCAN+rVV10 single point of a molecule in the DFT code, with a search for lower electronic states, 2 runs (2 to 5 atoms): 14 to 21 s each on 8 vCPUs (AMD EPYC).", "search for the step's paths with the learned potential PET-MAD and D3(BJ), 2 runs (114 atoms): 1,413 to 4,670 s each on 16 vCPUs (Intel Xeon).", "first guesses at the step's saddles with the learned potential PET-MAD and D3(BJ), 2 runs (114 atoms): 395 to 626 s each on 16 vCPUs (AMD EPYC).", "searches for saddles and their ends with a learned potential, and not DFT, 6 runs (114 atoms): 32 to 311 s each on one shared H100.", "turning groups about their bonds, with no energies, 2 runs: 2 to 3 s each on 4 vCPUs (AMD EPYC).", "checks of the proposed structures with the learned potential PET-MAD and D3(BJ), 2 runs (114 atoms): 171 to 176 s each on 8 vCPUs (AMD EPYC).", "r²SCAN+rVV10 search for saddles and their ends in the DFT code, with the learned potential PET-MAD choosing the steps, 2 runs (114 atoms): 1,123 to 1,620 s each on 32 vCPUs (AMD EPYC, Intel Xeon).", "rev-vdW-DF2 single point of a molecule in the DFT code, with a search for lower electronic states, 2 runs (2 to 5 atoms): 12 to 33 s each on 8 vCPUs (AMD EPYC, Intel Xeon).", "optB88-vdW single point of a molecule in the DFT code, with a search for lower electronic states, 2 runs (2 to 5 atoms): 12 to 33 s each on 8 vCPUs (AMD EPYC, Intel Xeon).", "HSE06-D3(BJ) single point of a molecule in the DFT code, with a search for lower electronic states, 2 runs (2 to 5 atoms): 12 to 40 s each on 8 vCPUs (AMD EPYC, Intel Xeon).", "ωB97M-V single point of a molecule in the DFT code, with a search for lower electronic states, 2 runs (2 to 5 atoms): 38 to 61 s each on 8 vCPUs (AMD EPYC, Intel Xeon).", "rev-vdW-DF2 single point, with a search for lower electronic states, 3 runs (109 to 114 atoms): 32 to 56 s each on 16 vCPUs (AMD EPYC).", "optB88-vdW single point, with a search for lower electronic states, 3 runs (109 to 114 atoms): 42 to 113 s each on 16 vCPUs (AMD EPYC, Intel Xeon).", "HSE06-D3(BJ) single point, with a search for lower electronic states (109 atoms): 13 s on one H200.", "ωB97M-V single point, with a search for lower electronic states (109 atoms): 26 s on one H200.", "rev-vdW-DF2 single points on 4 structures in the DFT code, with a search for lower electronic states (114 atoms): 445 s on 16 vCPUs (Intel Xeon).", "optB88-vdW single points on 4 structures in the DFT code, with a search for lower electronic states (114 atoms): 163 s on 16 vCPUs (AMD EPYC).", "HSE06-D3(BJ) single points on 4 structures in the DFT code, with a search for lower electronic states (114 atoms): 943 s on 16 vCPUs (Intel Xeon).", "ωB97M-V single points on 4 structures in the DFT code, with a search for lower electronic states (114 atoms): 5,671 s on 16 vCPUs (Intel Xeon).", "HSE06-D3(BJ) single point, with a search for lower electronic states, 2 runs (114 atoms): 151 to 297 s each on 16 vCPUs (AMD EPYC, Intel Xeon).", "ωB97M-V single point, with a search for lower electronic states, 2 runs (114 atoms): 402 to 552 s each on 16 vCPUs (AMD EPYC).", "rev-vdW-DF2 single points on 3 structures in the DFT code, with a search for lower electronic states (114 atoms): 128 s on 16 vCPUs (AMD EPYC).", "optB88-vdW single points on 3 structures in the DFT code, with a search for lower electronic states (114 atoms): 267 s on 16 vCPUs (Intel Xeon).", "HSE06-D3(BJ) single points on 3 structures in the DFT code, with a search for lower electronic states (114 atoms): 438 s on 16 vCPUs (AMD EPYC).", "ωB97M-V single points on 3 structures in the DFT code, with a search for lower electronic states (114 atoms): 1,312 s on 16 vCPUs (AMD EPYC).", "r²SCAN+rVV10 force constants by finite differences in the DFT code, 5 runs (109 to 114 atoms): 118 to 1,101 s each on 16 vCPUs (AMD EPYC, Intel Xeon).", "r²SCAN+rVV10 force constants by finite differences in the DFT code, 2 runs (2 to 5 atoms): 24 to 137 s each on 8 vCPUs (AMD EPYC, Intel Xeon)."]}